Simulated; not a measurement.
{"reaction": "Rh(hfac)(C2H4)2 + NH3 → Rh(NH2)(C2H4)2 + Hhfac", "what": "Exchange of hfac in bis(ethylene)(hexafluoroacetylacetonato)rhodium with NH3, in the gas", "ligands": {"hfac": "hexafluoroacetylacetonato", "C2H4": "ethylene", "NH2": "amido"}, "about": "Each species is calculated as one uncharged molecule in vacuum, in its lowest form found, whatever its form in a real solid, liquid or vapour. Molecules are chosen to fill series, and some have never been made.", "series": ["Exchange of X in Rh(C2H4)2X with NH3, in the gas"], "method": {"program": "The DFT code, in Gaussian basis sets, with all electrons and scalar relativity (X2C).", "structures": "Shapes, conformers and spins were searched with the learned potential OrbMol-v2. The lowest few of each spin were then relaxed in PBE0-D3(BJ), which also gave the harmonic vibrations. That used x2c-TZVPPall on C and H, and the energies' basis on other atoms.", "energies": "Single points on those structures, each with a search for lower electronic states, in x2c-TZVPPall (quadruple zeta from K on) with added diffuse functions, and with no counterpoise correction. Open shells are unrestricted, and so is a singlet where that lowers it. Each species has the spin that is lowest in ωB97M-V, which is the main method. ωB97M(2) is a double hybrid. Its second-order term can fail badly for a partly filled d shell, above all in the first row.", "CCSD(T)": "On restricted Hartree–Fock orbitals, in x2c-TZVPPall, plus MP2's change on going to x2c-QZVPPall with added diffuse functions. Hf to Hg instead have cc-pwCVTZ-PP and cc-pwCVQZ-PP, with core potentials. The valence is correlated, with any shells just under it, and the rest is frozen. It isn't extrapolated to a complete basis.", "thermal_terms": "An ideal gas at 1 bar, of rigid rotors with PBE0-D3(BJ)'s unscaled harmonic vibrations. The entropy of modes under about 100 cm⁻¹ is damped by Grimme's formula. Only one conformer counts, so entropies and free energies of floppy molecules are rough. All the methods share these terms, and the spin–orbit shift.", "charges_and_bond_orders": "Intrinsic charges and spin populations come from the DFT code's own form of intrinsic atomic orbitals, and bond orders are Wiberg–Mayer indices in similar orbitals.", "spin_orbit_coupling": "Its shift is that of self-consistent two-component PBE0, in a triple-zeta basis with spin–orbit core potentials on heavy atoms. A light degenerate radical has its first-order lowering instead, and a free F, Cl or Br atom has its hydride's shift plus that lowering (an atom's from the DFT code's built-in PBE atom)."}, "check_against_measurements": "This reaction counts as unchecked, as the check had too few cases like it. On 30 measured exchange enthalpies (nearly all the mean, per ligand, of replacing all of a centre's halides, methyls or hydrides with HF or water), ωB97M-V is off by a mean of 5 kJ/mol (11%), and passes the marks that were set beforehand.", "check_of_the_search": "Of 139 random reactions that were searched again, with 2.5 times the effort and other random starts, 0 of 263 species and 2 of 32 saddles came out over 4 kJ/mol lower. The largest fall in a barrier was 41 kJ/mol (13%). The reaction enthalpies moved by a mean of 0.1 kJ/mol (0.04%). That leaves out 1 whose repeat hadn't ended.", "products_less_reactants": {"enthalpy_at_298_K_kJ_per_mol": {"ωB97M-V": 194.2, "PBE0-D3(BJ)": 180.3, "r²SCAN-D4": 187.0, "ωB97M(2)": 200.6, "CCSD(T)": 193.6}, "agreement": "The 5 values agree on its sign. They span 20 kJ/mol, or 10% of ωB97M-V's.", "its_parts_kJ_per_mol": {"ωB97M-V electronic energy": 198.5, "spin–orbit shift": -0.1, "PBE0-D3(BJ) zero-point energy": 0.1, "heating to 298 K": -4.3}, "PBE0-D3(BJ)_entropy_at_298_K_J_per_mol_K": 57, "ωB97M-V_Gibbs_energy_at_1_bar_kJ_per_mol": {"298 K": 177, "500 K": 164, "700 K": 150}, "D3(BJ)_dispersion's_part_of_PBE0's_value_kJ_per_mol": 9.1}, "barrier": {"path": "One step, in the reactant's spin, in which one molecule of the co-reactant binds to the centre, and passes a hydrogen to the leaving ligand's donor atom. No other mechanism was searched, and one may be faster. Any complex of the two reactants isn't calculated here. Where a Lewis acid meets a base such as NH3 or H2O, the barrier from their complex can be higher by 100 kJ/mol or more.", "no_result": "In 32 tries the learned potential OrbMol-v2 found no saddle point that joins these reactants and products. That doesn't show that there is none."}, "species": [{"species": "Rh(hfac)(C2H4)2", "name": "bis(ethylene)(hexafluoroacetylacetonato)rhodium", "formula": "C9H9F6O2Rh", "spin": "singlet", "spins_tried": ["singlet", "triplet"], "starts_relaxed": {"by the learned potential": 38, "by DFT, until clearly higher": 5}, "in_PBE0-D3(BJ)": {"bonds_to_the_centre": [{"ligand": "hfac", "count": 1, "binds": "by 2 of its 2 possible donor atoms", "distances_Å": {"Rh–O": [2.052, 2.052]}, "sum_of_those_bonds'_orders": 0.64, "ligand's_intrinsic_charge_e": -0.58}, {"ligand": "C2H4", "count": 2, "binds": "by 2 of its 2 possible donor atoms", "distances_Å": {"Rh–C": [2.105, 2.105]}, "sum_of_those_bonds'_orders": 1.09, "ligand's_intrinsic_charge_e": -0.05}], "angles_degrees": {"C2H4–Rh–C2H4": [97], "C2H4–Rh–O": [86, 177], "O–Rh–O": [90]}, "centre's_charge_e": {"intrinsic": 0.68, "Bader": 0.7}, "dipole_moment_D": 2.38, "highest_filled_level_eV": -6.69, "orbital_gap_eV": 4.06, "zero_point_energy_kJ_per_mol": 466.1, "entropy_at_298_K_J_per_mol_K": 573, "strongest_harmonic_infrared_bands_[cm⁻¹,km/mol]": [[1198, 473], [1225, 170], [1239, 480], [1283, 443], [1688, 367]], "atoms_Å": "Rh 0.000 0.000 0.000; F 2.868 2.046 4.011; C 2.760 1.021 3.166; F 2.646 -0.094 3.889; F 3.894 0.945 2.468; C 1.563 1.155 2.212; O 1.467 0.188 1.422; C 0.752 2.281 2.322; C -0.356 2.503 1.511; C -1.175 3.785 1.728; F -2.435 3.475 2.035; F -1.190 4.511 0.610; F -0.692 4.550 2.707; O -0.814 1.789 0.589; H 0.995 3.016 3.071; C -1.864 -0.416 -0.884; C -1.061 0.250 -1.801; H -2.048 -1.479 -0.979; H -2.599 0.130 -0.303; H -1.164 1.321 -1.940; H -0.603 -0.281 -2.626; C 1.270 -1.385 -0.948; C 0.466 -2.053 -0.033; H 1.078 -1.459 -2.012; H 2.281 -1.098 -0.679; H 0.843 -2.289 0.956; H -0.367 -2.659 -0.367"}}, {"species": "NH3", "name": "ammonia", "formula": "H3N", "smiles": "N", "spin": "singlet"}, {"species": "Rh(NH2)(C2H4)2", "name": "amidobis(ethylene)rhodium", "formula": "C4H10NRh", "spin": "singlet", "spins_tried": ["singlet", "triplet"], "starts_relaxed": {"by the learned potential": 38, "by DFT, until clearly higher": 5}, "in_PBE0-D3(BJ)": {"bonds_to_the_centre": [{"ligand": "NH2", "count": 1, "distances_Å": {"Rh–N": 1.923}, "bond_order": 0.76, "relaxed_force_constant_N_per_m": 293, "ligand's_intrinsic_charge_e": -0.38}, {"ligand": "C2H4", "count": 1, "binds": "by 2 of its 2 possible donor atoms", "distances_Å": {"Rh–C": [2.116, 2.14]}, "sum_of_those_bonds'_orders": 0.97, "ligand's_intrinsic_charge_e": -0.24}, {"ligand": "C2H4", "count": 1, "binds": "by 2 of its 2 possible donor atoms", "distances_Å": {"Rh–C": [2.044, 2.077]}, "sum_of_those_bonds'_orders": 1.29, "ligand's_intrinsic_charge_e": -0.05}], "angles_degrees": {"C2H4–Rh–C2H4": [99], "C2H4–Rh–N": [93, 166]}, "centre's_charge_e": {"intrinsic": 0.68, "Bader": 0.6}, "dipole_moment_D": 0.91, "highest_filled_level_eV": -6.09, "orbital_gap_eV": 4.56, "zero_point_energy_kJ_per_mol": 351.9, "entropy_at_298_K_J_per_mol_K": 375, "strongest_harmonic_infrared_bands_[cm⁻¹,km/mol]": [[328, 23], [460, 19], [610, 88], [634, 72], [1270, 48]], "atoms_Å": "Rh 0.000 0.000 0.000; N 1.455 -0.433 1.181; H 1.352 -1.051 1.979; H 2.345 -0.659 0.747; C -1.355 1.445 -0.744; C -1.373 0.352 -1.604; H -2.162 1.617 -0.040; H -0.769 2.328 -0.991; H -0.813 0.371 -2.535; H -2.211 -0.336 -1.596; C -0.737 -1.942 0.017; C -1.335 -1.158 1.028; H -1.283 -2.200 -0.882; H 0.054 -2.634 0.282; H -1.025 -1.275 2.062; H -2.351 -0.793 0.907"}}, {"species": "Hhfac", "name": "hexafluoroacetylacetone (enol)", "formula": "C5H2F6O2", "smiles": "O=C(/C=C(\\O)C(F)(F)F)C(F)(F)F", "spin": "singlet"}], "run_times": ["search over shapes, conformers and spins, with the learned potential OrbMol-v2, 4 runs (4 to 27 atoms): 11 to 256 s each on 4 vCPUs (AMD EPYC, Intel Xeon).", "PBE0-D3(BJ) relaxations and vibrations, in the DFT code (27 atoms): 807 s on 16 vCPUs (AMD EPYC).", "single points in four functionals, with PBE0's charges and bond orders, in the DFT code (27 atoms): 345 s on 16 vCPUs (AMD EPYC).", "PBE0-D3(BJ) relaxations and vibrations, in the DFT code (4 atoms): 7 s on 4 vCPUs (AMD EPYC).", "single points in four functionals, with PBE0's charges and bond orders, in the DFT code (4 atoms): 15 s on 4 vCPUs (AMD EPYC).", "PBE0-D3(BJ) relaxations and vibrations, in the DFT code, 2 runs (15 to 16 atoms): 81 to 394 s each on 8 vCPUs (AMD EPYC).", "single points in four functionals, with PBE0's charges and bond orders, in the DFT code, 2 runs (15 to 16 atoms): 58 to 221 s each on 8 vCPUs (AMD EPYC).", "PBE0 single points without and with spin–orbit coupling, in the DFT code (27 atoms): 23 s on 16 vCPUs (AMD EPYC).", "CCSD(T) in a triple-zeta basis, and MP2 in a quadruple-zeta one, in the DFT code (27 atoms): 101 s on one H200.", "PBE0 single points without and with spin–orbit coupling, in the DFT code, 2 runs (4 to 16 atoms): 3 to 18 s each on 4 vCPUs (AMD EPYC).", "CCSD(T) in a triple-zeta basis, and MP2 in a quadruple-zeta one, in the DFT code (4 atoms): 3 s on 4 vCPUs (AMD EPYC).", "CCSD(T) in a triple-zeta basis, and MP2 in a quadruple-zeta one, in the DFT code, 2 runs (15 to 16 atoms): 248 to 618 s each on 16 vCPUs (AMD EPYC).", "PBE0 single points without and with spin–orbit coupling, in the DFT code (15 atoms): 8 s on 8 vCPUs (AMD EPYC).", "search for the saddle point, with the learned potential OrbMol-v2 (31 atoms): 1,589 s on 4 vCPUs (AMD EPYC)."]}